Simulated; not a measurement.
{"material": "perovskite BaZrO₃ with 1 Ce for Zr in 8 formula units, stress-free", "wanted": "its permittivity, soft modes and gap, as a capacitor's dielectric", "series": ["perovskite BaMO₃ with 1 Ce for M in 8 formula units, stress-free: M changes", "perovskite BaZrO₃ with 1 M for Zr in 8 formula units, stress-free: M changes", "perovskite AZrO₃ with 1 Ce for Zr in 8 formula units, stress-free: A changes"], "method": "Plane-wave PAW DFT in VASP 6.6.1 (a patched build, r10 and r13), at 0 K and without spin, in a neutral periodic cell, Ba₈Zr₇CeO₂₄. It has a cutoff of 600 eV, mostly the GW potentials, a correction for Pulay stress, and 8 k-points, moved a quarter of a step off Γ. The learned potential PET-MAD searched for distortions from 34 shaken starts, and PBEsol relaxed its lowest 2 minima and went on from the lowest. Each functional relaxed the atoms and the lattice itself, and went on downhill wherever a vibration at Γ was unstable, alone or with a strain, whose stiffness was taken from the learned potential. So only distortions with this cell's period were tried. Force constants are by central differences: along all 117 directions in PBEsol, and along the soft and polar ones (19 in r²SCAN+rVV10 and 21 in the LDA) in the others, with PBEsol's between the rest. Optical permittivities and Born charges are by perturbation theory, which VASP doesn't have for meta-GGAs. So each permittivity that is labelled r²SCAN+rVV10 has that functional's structure and forces, but PBEsol's optical part and Born charges on that structure. For fields of 1 MV/cm, the atoms are relaxed at fixed strain under the field's forces on their zero-field Born charges, with the symmetry that the field leaves. Gaps are on a finer mesh through Γ. A hybrid's is for the r²SCAN+rVV10 structure, as PBEsol's gap there plus the hybrid's change from it on a coarse mesh. The dielectric-dependent hybrid is PBE0 with its share of exact exchange set to 1 over PBEsol's mean optical permittivity there. In the LDA the force constants and the relaxations in a field have a real-space grid twice as fine as the structure's, since the force on Zr is sensitive to it.", "definitions": "Permittivities are relative and at fixed strain, for one domain with classical ions at 0 K, and have no part from moving walls, hopping defects or carriers. a, b and c are the conventional axes of the ideal perovskite structure, as this cell deforms them. Where it shears them, values along a, b and c are along the three perpendicular directions that lie nearest to them. A mean is a third of the trace. A numerical range is for every force constant being 0.1 eV/Å² stiffer or softer, and a permittivity is given as over a value where a direction that carries a dipole is too flat to resolve. The permittivity between two fields is the change in electric displacement over the change in field, each applied to the relaxed cell. An axis's soft mode is the lowest transverse vibration that gives at least a tenth of the ions' permittivity along it, or else the one that gives most. Where several give about a tenth, a slight change in the forces can change which that is. A negative frequency is an imaginary one. A polar distortion is one that allows a polarisation which the ions on their ideal sites wouldn't, and may be only a dopant's off-centring. Shifts are from the nearest ideal sites, less the anions' mean shift. Their polarisation has no part from the electrons, and includes that of the atoms that move around a dopant or vacancy, which isn't ferroelectricity. Space groups hold within 0.012 Å, and coordinations are Hoppe's effective ones. A cell's framework is the bonds of the cations on Zr's sites, up to 1.3 times each one's mean length. The cell counts as its phase while it keeps most of the ideal framework's bonds, gains few others, and keeps roughly its shape, so it may be tilted, distorted, or rebuilt around a dopant.", "known_errors": ["Against measurements, where the first method is judged by marks that were set beforehand. In these checks alone, a cell with any polar distortion counts as having a 1/ε of 0, since none of the measured crystals is ferroelectric.", "1/ε of zirconates, hafnates, scandates and like perovskites at room temperature, in r²SCAN+rVV10, PBEsol and the LDA: 22 values are off by a mean 10%, 13% and 11%, or with signs −2.5%, −8% and −2.3% (mark 20%). That passes.", "1/ε between undoped oxides or their axes, in r²SCAN+rVV10, PBEsol and the LDA: 20 changes are off by 23%, 24% and 26% of their mean size (mark 50%); the sign is right in 20, 20 and 20 of 20 (mark 80%). That passes. Scored again afterwards, with each polar cell's own permittivity: 20 changes are off by 24%, 26% and 26% of their mean size; the sign is right in 20, 19 and 20 of 20.", "1/ε with doping or alloying, in rutile, perovskites and MgO, where Al in rutile has only a sign, in r²SCAN+rVV10, PBEsol and the LDA: 7 changes are off by 132%, 122% and 136% of their mean size (mark 50%); the sign is right in 8, 5 and 7 of 10 (mark 80%). That misses. Scored again afterwards, with each polar cell's own permittivity: 7 changes are off by 62%, 72% and 63% of their mean size; the sign is right in 8, 6 and 7 of 10.", "The permittivity in a field has no check against measurements for such oxides.", "Undoped oxides' soft modes at room temperature, in r²SCAN+rVV10, PBEsol and the LDA: 11 values are off by a mean 17%, 27% and 15%, or with signs −14%, −27% and −9% (mark 15%). That misses.", "Undoped oxides' lattice constants at room temperature, in r²SCAN+rVV10, PBEsol and the LDA: 12 values are off by a mean 0.2%, 0.3% and 1.2%, or with signs −0.2%, −0.3% and −1.2% (mark 0.5%). That passes.", "Undoped oxides' optical permittivity, which for the first method is PBEsol's on its structure, in r²SCAN+rVV10, PBEsol and the LDA: 7 values are off by a mean 15%, 16% and 15%, or with signs 15%, 16% and 15% (mark 10%). That misses.", "Undoped oxides' gaps, mostly optical ones, in HSE06, the dielectric-dependent hybrid, r²SCAN+rVV10, PBEsol and the LDA: 18 values are off by a mean 8%, 6%, 29%, 42% and 40%, or with signs −2.6%, 3.0%, −29%, −42% and −40% (mark 10%); 11 changes are off by 38%, 20%, 38%, 48% and 43% of their mean size (mark 50%); the sign is right in 10, 11, 10, 9 and 10 of 11 (mark 80%). That passes.", "A ferroelectric cell's permittivity is that of one frozen domain. So a dopant or strain that makes it more polar can lower it here, and yet raise it at room temperature, by bringing the Curie point nearer. No such permittivity has a check against measurements.", "A finer k-mesh moved a soft mode's force constant by up to 0.1 eV/Å² in rutile, anatase and SrTiO₃, which is about 3% of a permittivity of 100, and 30% of one of 1,000. Equivalent axes can differ by as much. Four cases were repeated whole on finer meshes, which moved their gaps by under 1%.", "In the first 63 repeats in Quantum ESPRESSO, with other potentials, PBEsol's 1/ε differed by a median 3%. Soft crystals differed more: KTaO₃'s permittivity was about 330 here and 2,500 there, and BaO's 109 and 75.", "A doped cell is one arrangement, and not an average over them. So the arrangement, and the cell's shape, can decide the sign of a change, and of a trend with the share.", "The learned potential slightly favours polar forms. Of the first 135 cells that were searched again from another seed, two ended lower, by 1 and 4 meV per formula unit. "], "static_permittivity_along_a_b_c": {"r²SCAN+rVV10": [47.8, 47.8, 47.8], "PBEsol": [57.2, 57.2, 57.2]}, "mean_static_permittivity": {"r²SCAN+rVV10": 47.8, "PBEsol": 57.2}, "principal_static_permittivities": {"r²SCAN+rVV10": [44.3, 44.3, 54.6], "PBEsol": [49.8, 49.8, 72.0]}, "optical_permittivity_along_a_b_c": {"PBEsol on the r²SCAN+rVV10 structure": [5.02, 5.02, 5.02], "PBEsol": [5.02, 5.02, 5.02]}, "along c (the most polarisable axis in PBEsol)": {"static_permittivity's_numerical_range": {"r²SCAN+rVV10": [46.0, 49.7], "PBEsol": [54.3, 60.6]}, "permittivity_between_fields_of_±1_MV_per_cm": {"r²SCAN+rVV10": 47.6, "PBEsol": 56.9}, "polarisation_gained_in_each_field_uC_per_cm2": {"r²SCAN+rVV10": [4.12, 4.12], "PBEsol": [4.95, 4.95]}, "energy_stored_in_each_field_J_per_cm3": {"r²SCAN+rVV10": [2.05, 2.05], "PBEsol": [2.46, 2.46]}}, "its_share_of_the_ions'_permittivity": {"r²SCAN+rVV10": [0.14, 0.14, 0.14], "PBEsol": [0.11, 0.11, 0.11]}, "the_cell's_lowest_and_highest_optical_vibration_per_cm": {"PBEsol": [41, 770]}, "gap_eV": {"r²SCAN+rVV10": 2.78, "PBEsol": 2.53, "HSE06": 4.51, "dielectric-dependent hybrid": 4.71}, "dielectric-dependent_hybrid's_share_of_exact_exchange": 0.199, "space_group": {"r²SCAN+rVV10": "R-3", "PBEsol": "R-3", "LDA": "R-3"}, "a_b_c_A": {"r²SCAN+rVV10": [4.219, 4.219, 4.219], "PBEsol": [4.202, 4.202, 4.202]}, "angles_deg": {"r²SCAN+rVV10": [90.1, 89.9, 89.9], "PBEsol": [90.2, 89.8, 89.8]}, "volume_per_formula_unit_A3": {"r²SCAN+rVV10": 75.08, "PBEsol": 74.21}, "mean_polar_shift_of_Zr_along_a_b_c_A": {"r²SCAN+rVV10": [0.0, 0.0, 0.0], "PBEsol": [0.0, 0.0, 0.0]}, "mean_angle_at_the_anions_that_join_octahedra_deg": {"r²SCAN+rVV10": 169.6, "PBEsol": 167.6}, "what_explains_them_in_r²SCAN+rVV10": {"by_element": {"Ba": {"mean_bond_A": 2.941, "shortest_bond_A": 2.737, "coordination": 11.1, "largest_shift_A": 0.06, "mean_PBEsol_born_charge_along_a_b_c_e": [2.73, 2.73, 2.73]}, "Zr": {"mean_bond_A": 2.106, "shortest_bond_A": 2.057, "coordination": 6.0, "largest_shift_A": 0.0, "mean_PBEsol_born_charge_along_a_b_c_e": [6.11, 6.11, 6.11]}, "Ce": {"mean_bond_A": 2.205, "shortest_bond_A": 2.205, "coordination": 6.0, "largest_shift_A": 0.0, "mean_PBEsol_born_charge_along_a_b_c_e": [5.63, 5.63, 5.63]}, "O": {"largest_shift_A": 0.31, "mean_PBEsol_born_charge_along_a_b_c_e": [-2.93, -2.93, -2.93]}}, "framework's_bonds": {"ideal": 48, "lost": 0, "new": 0}, "valence_edge": {"over_the_mean_potential_at_the_oxygen_cores_eV": 121.67, "elements'_shares": {"O": 0.86, "Ce": 0.11}}, "conduction_edge": {"over_the_mean_potential_at_the_oxygen_cores_eV": 124.45, "elements'_shares": {"Ce": 1.0}}}, "changes": {"from": "perovskite BaZrO₃, stress-free", "1000 over the mean static permittivity": {"r²SCAN+rVV10": 0.3, "PBEsol": -0.5, "methods_agree_on_the_sign": "too close to tell"}, "the permittivity between fields of ±1 MV/cm along the most polarisable axis": {"r²SCAN+rVV10": -0.8, "PBEsol": 0.7, "methods_agree_on_the_sign": "too close to tell"}, "the gap, in eV": {"r²SCAN+rVV10": -0.96, "PBEsol": -0.72, "HSE06": -0.24, "dielectric-dependent hybrid": -0.36, "methods_agree_on_the_sign": "yes"}}, "r²SCAN+rVV10_structure": {"cell_A": [[8.437, 0.01, 0.01], [0.01, 8.437, -0.01], [0.01, -0.01, 8.437]], "fractional_positions": {"Ba": "0.9966 0.9947 0.0027; 0.9947 0.9973 0.4966; 0.9989 0.5011 0.0011; 0.9973 0.5034 0.4947; 0.5027 0.9966 0.0053; 0.5011 0.9989 0.4989; 0.5053 0.5027 0.0034; 0.5034 0.5053 0.4973", "Zr": "0.2500 0.2500 0.2500; 0.2500 0.7500 0.2500; 0.2500 0.7500 0.7500; 0.7500 0.2500 0.2500; 0.7500 0.2500 0.7500; 0.7500 0.7500 0.2500; 0.7500 0.7500 0.7500", "Ce": "0.2500 0.2500 0.7500", "O": "0.2244 0.2251 0.0089; 0.9991 0.2439 0.2722; 0.2574 0.9992 0.2717; 0.2756 0.2749 0.4911; 0.9911 0.2756 0.7251; 0.2251 0.9911 0.7244; 0.2561 0.7722 0.0009; 0.9995 0.7568 0.2436; 0.2426 0.5008 0.2283; 0.2439 0.7278 0.4991; 0.9992 0.7283 0.7574; 0.2749 0.5089 0.7756; 0.7717 0.2574 0.0008; 0.5009 0.2561 0.2278; 0.7436 0.9995 0.2432; 0.7283 0.2426 0.4992; 0.5089 0.2244 0.7749; 0.7722 0.9991 0.7561; 0.7432 0.7436 0.0005; 0.5005 0.7432 0.2564; 0.7564 0.5005 0.2568; 0.7568 0.7564 0.4995; 0.5008 0.7717 0.7426; 0.7278 0.5009 0.7439"}}, "run_times": ["a search with the learned potential PET-MAD (40 atoms): 179 s on 16 vCPUs (Intel Xeon).", "PBEsol relaxation in VASP, 3 runs (40 atoms): 810 to 1,243 s each on 32 vCPUs (AMD EPYC).", "PBEsol forces on displaced atoms in VASP, 3 runs (40 atoms): 1,691 to 2,710 s each on 32 vCPUs (AMD EPYC, Intel Xeon).", "r²SCAN+rVV10 relaxation in VASP, 2 runs (40 atoms): 1,441 to 3,268 s each on 32 vCPUs (AMD EPYC, Intel Xeon).", "PBEsol permittivity and Born charges by perturbation theory in VASP, 2 runs (40 atoms): 2,404 to 2,747 s each on 32 vCPUs (AMD EPYC).", "r²SCAN+rVV10 forces on displaced atoms in VASP, 3 runs (40 atoms): 1,243 to 1,863 s each on 32 vCPUs (AMD EPYC, Intel Xeon).", "LDA relaxation in VASP (40 atoms): 971 s on 32 vCPUs (Intel Xeon).", "LDA forces on displaced atoms in VASP, 3 runs (40 atoms): 639 to 2,071 s each on 32 vCPUs (AMD EPYC, Intel Xeon).", "r²SCAN+rVV10 relaxation under constant forces in VASP (40 atoms): 2,167 s on 32 vCPUs (AMD EPYC).", "r²SCAN+rVV10 levels on a fine mesh in VASP (40 atoms): 1,939 s on 32 vCPUs (AMD EPYC).", "PBEsol relaxation under constant forces in VASP (40 atoms): 772 s on 32 vCPUs (AMD EPYC).", "PBEsol levels on a fine mesh in VASP, 2 runs (40 atoms): 1,094 to 1,584 s each on 32 vCPUs (AMD EPYC).", "LDA permittivity and Born charges by perturbation theory in VASP (40 atoms): 3,132 s on 32 vCPUs (Intel Xeon).", "LDA relaxation under constant forces in VASP (40 atoms): 710 s on 32 vCPUs (Intel Xeon).", "LDA levels on a fine mesh in VASP (40 atoms): 1,115 s on 32 vCPUs (Intel Xeon).", "HSE06 single point in VASP (40 atoms): 748 s on 32 vCPUs (Intel Xeon).", "dielectric-dependent hybrid single point in VASP (40 atoms): 1,736 s on 32 vCPUs (AMD EPYC)."]}